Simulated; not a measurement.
{"formula": "Zr6Fe2Al", "space_group": "Immm", "property": "relaxed structure and formation energy", "method": {"name": "r²SCAN", "program": "dft", "known_error": "On magnetic metals in our tests, it missed measured formation enthalpies by 0.08 eV per atom and volumes by 2% on average. Its competing phases and elements may have used any of our builds. Put on one zero, their energies agreed within 0.13 meV per atom in nine of ten, but about one magnetic run in fifty ended in another state."}, "notes": ["A learned potential took the relaxation's first steps, and DFT finished it. No distortion of lower symmetry was looked for, except any that an order of spins or orbitals brings, so the crystal may be unstable against one.", "The hull is built from a list of measured and predicted phases of these elements, in the same method. Most of those were relaxed by a learned potential and then loosely by DFT, which in a few left the potential's cell as it was.", "In our tests the cohesive energies of 22 transition metals missed by 0.4 eV per atom on average, and a compound carries its elements' errors in proportion.", "The states at the Fermi level are averaged over about 0.1 eV.", "A label such as Zr1 counts that element's sites, in the structure's order.", "The formation energy is relative to ω-Zr (lower in r²SCAN than its usual form), ferromagnetic bcc Fe and fcc Al.", "Our list of phases has no other structure of this formula, so none was compared.", "r²SCAN puts the magnetic metals Cr, Fe and Co too low in energy beside many of their compounds, so one that has been made can seem unstable, most of all where that element is among its competing phases. In our tests, the formation energies of CoSb, Co₂P, Zr₂Co, HfCo₂, FeGe, FeSi and Cr₃Si lay about 0.1 to 0.2 eV per atom above measured ones, but those of Pt's alloys with Cr or Fe (CrPt₃, FePt, FePt₃ and Fe₃Pt) lay about as far below.", "r²SCAN can give a metal moments that are too large, or that the real one lacks, and can choose the wrong order."], "caution": "Some of these results are doubtful; see the notes after them.", "structure": {"cell": {"a": 8.478, "b": 8.596, "c": 9.915}, "sites": [["Zr", "8l", 0, 0.3031, 0.239], ["Zr", "8m", 0.1897, 0, 0.1753], ["Zr", "8n", 0.2918, 0.3066, 0], ["Fe", "4g", 0, 0.1718, 0], ["Fe", "4i", 0, 0, 0.382], ["Al", "2b", 0, 0.5, 0.5], ["Al", "2d", 0.5, 0, 0.5]], "relaxed_in": "r²SCAN", "before_relaxation": {"source": "a calculated one from the Alexandria database", "space_group": "Immm", "cell": {"a": 8.554, "b": 8.657, "c": 9.662}, "sites": [["Zr", "8l", 0, 0.298, 0.2327], ["Zr", "8m", 0.1952, 0, 0.1739], ["Zr", "8n", 0.2986, 0.316, 0], ["Fe", "4g", 0, 0.1716, 0], ["Fe", "4i", 0, 0, 0.3644], ["Al", "2b", 0, 0.5, 0.5], ["Al", "2d", 0.5, 0, 0.5]]}}, "values": {"formation_energy_eV_per_atom": -0.068, "energy_above_hull_meV_per_atom": 136, "cohesive_energy_eV_per_atom": 5.3, "band_gap_eV": 0.0, "states_at_fermi_level_per_eV_per_atom": 1.01, "unenhanced_sommerfeld_coefficient_mJ_per_K2_per_mol_of_atoms": 2.38, "density_g_per_cm3": 6.31, "volume_Å3_per_atom": 20.07, "magnetic_order": "antiferromagnetic", "kind_of_order_is_decided_in_this_method": false, "net_moment_μB_per_formula_unit": 0.0, "dimensions_of_bonding": 3, "is_polar": false, "nearest_neighbours_Å": {"Fe–Fe": 2.34, "Zr–Fe": 2.61, "Fe–Al": 2.82, "Zr–Al": 2.91}, "neighbours": {"Zr1": "2 Fe at 2.62 and 2.97 Å, 2 Al at 2.91 and 3.09 Å and 9 Zr at 3.13 to 3.43 Å", "Zr2": "3 Fe (1 at 2.61 and 2 at 2.79 Å), 10 Zr at 3.13 to 3.63 Å and 1 Al at 3.15 Å", "Zr3": "3 Fe (2 at 2.69 and 1 at 2.73 Å), 2 Al at 2.98 and 3.17 Å and 10 Zr at 3.27 to 3.63 Å", "Fe1": "8 Zr (2 at 2.62, 2 at 2.73 and 4 at 2.79 Å), 1 Al at 2.82 Å and 1 Fe at 2.95 Å", "Fe2": "1 Fe at 2.34 Å and 8 Zr (2 at 2.61, 4 at 2.69 and 2 at 2.97 Å)", "Al1": "12 Zr (4 at 3.09, 4 at 3.15 and 4 at 3.17 Å) [icosahedron]", "Al2": "2 Fe at 2.82 Å and 8 Zr (4 at 2.91 and 4 at 2.98 Å)"}, "lowest_mixture_of_other_formulas": [{"formula": "Zr3Al", "space_group": "Pm-3m", "share_of_atoms": 0.444, "formation_energy_eV_per_atom": -0.309, "structure_is_from": "the Materials Project"}, {"formula": "ZrFe2", "space_group": "Fd-3m", "share_of_atoms": 0.333, "formation_energy_eV_per_atom": -0.199, "structure_is_from": "the Materials Project"}, {"formula": "Zr", "share_of_atoms": 0.222}], "energy_above_that_mixture_meV_per_atom": 136}, "notes_on_the_results": {"notes": ["The magnetic order is undecided, since the lowest states are too close to rank with confidence.", "Against the structure on which the magnetic orders were first compared, the lowest one's relaxation shifts atoms by up to 0.06 Å."]}, "run_times": {"relaxation_and_ground_state": ["The learned potential PET-OMat, first guess at the structure, which DFT may not use (18 atoms): 14 s on 4 vCPUs (Intel Xeon).", "r²SCAN single point (18 atoms, 3×3×3 k-mesh, spin-polarised): 6.2 min on 4 vCPUs (Intel Xeon).", "r²SCAN single point, 2 runs (18 atoms, spin-polarised, light settings): 40 s (5×5×5 k-mesh) and 45 s (128 k-points) on 16 vCPUs (Intel Xeon).", "r²SCAN relaxation, 4 runs: from 39 s (18 atoms, 108 k-points, 9 steps) to 3.9 min (36 atoms, 63 k-points, spin-polarised, 14 steps) on 16 vCPUs (Intel Xeon), summing to 9.4 min.", "r²SCAN single point (18 atoms, 5×5×5 k-mesh, light settings): 19 s on 4 vCPUs (Intel Xeon).", "r²SCAN single point, 26 runs (spin-polarised): from 9 s (18 atoms, 5×5×5 k-mesh, light settings) to 3.2 min (36 atoms, 64 k-points, light settings) on 16 vCPUs, summing to 28 min.", "r²SCAN single point with band energies (36 atoms, 128 k-points, bands at 93 k-points, spin-polarised): 3.1 min on 16 vCPUs (Intel Xeon).", "Together these used 12 vCPU-hours."]}}